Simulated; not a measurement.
{"formula": "ZnCoRhO4", "space_group": "Imma", "property": "refractive index and optical absorption", "method": {"name": "r²SCAN+U by independent particles, moved to HSE06's gap, without excitons, local fields, phonons or spin–orbit coupling", "program": "dft"}, "notes": ["The onsets share the error of HSE06's gap. In our tests on eight compounds of Cr, Fe, Co or Ni without moments, HSE06's gap was always wider than the measured one, by 0.5 to 2.3 eV, about as much as it lay above plain r²SCAN's.", "Coordinates of k are in the reciprocal axes of the conventional cell.", "The remaining notes are on the crystal's structure and ground state.", "In a compound of low-spin Fe, Co or Ni without moments, the gap in r²SCAN+U can be too wide as well as too narrow."], "caution": "Some of these results are doubtful; see the notes after them.", "values": {"refractive_index_at_long_wavelengths": 2.4, "electronic_permittivity": 5.74, "refractive_index_at_589_nm": 2.54, "refractive_index_at_589_nm_by_polarisation": {"along a": 2.51, "along b": 2.55, "along c": 2.55}, "birefringence_at_long_wavelengths": 0.041, "birefringence_at_589_nm": 0.044, "abbe_number": null, "onset_of_direct_absorption_at_1_per_μm_eV": 2.91, "onset_above_band_gap_eV": 0.39, "onset_of_direct_absorption_at_10_per_μm_eV": 3.11, "direct_absorption_at_589_nm_per_μm": 0, "efficiency_of_an_ideal_solar_cell_0.5_μm_thick_by_direct_absorption_percent": 5.3}, "structure": {"cell": {"a": 5.778, "b": 5.942, "c": 8.322}, "sites": [["Zn", "4e", 0, 0.25, 0.6271], ["Co", "4c", 0.25, 0.25, 0.25], ["Rh", "4a", 0, 0, 0], ["O", "8h", 0, 0.0322, 0.2444], ["O", "8i", 0.2358, 0.25, 0.0204]], "relaxed_in": "r²SCAN+U (U = 2.3 eV on Co)", "starting_structure": "a calculated one from the Alexandria database"}, "ground_state": {"method": "r²SCAN+U", "program": "dft", "energy_above_hull_meV_per_atom": 9, "magnetic_order": "none"}, "notes_on_the_results": {"notes": ["The shift to HSE06's gap, of 1.42 eV, is probably set by d or f levels. It would then be false for the other transitions, and this spectrum far from the real one.", "Every transition is moved up by 1.42 eV, which makes the least direct gap 2.53 eV, as in HSE06. That is also its band gap.", "The transition across r²SCAN+U's least direct gap, at the zone-boundary point k = (0, 0, 1), is forbidden or nearly so: its Kane energy 2|p|²/m is under 0.01 eV. No transition at that point up to 3.0 eV higher has a mean Kane energy of 1 eV.", "Direct absorption that is under 1 per μm, but can still matter in a thick piece, begins at the least direct gap of 2.53 eV.", "Some polarisation reaches 1 per μm at 2.90 eV, and at 2.98 eV all of them do, a spread of 0.08 eV. By axis, it is first reached at 2.92 eV along a, 2.98 eV along b and 2.90 eV along c.", "Up to 10 eV, the mean ε₂, smoothed by 0.1 eV, has peaks of 4.4 at 4.0 eV and 9.0 at 7.2 eV.", "The mean index rises by 0.1454 from 656 to 486 nm, for an Abbe number of 10.6, which doesn't count, since the crystal absorbs at or near those wavelengths.", "Sunlight (AM1.5G) offers 5.9 mA/cm² above the band gap of 2.53 eV, of which a film 500 nm thick on a mirror, with no reflection at its front, absorbs 2.6. With only the radiative loss of a perfect absorber with that gap, a film's efficiency would be 5.3%. That is as uncertain as the absorption near the edge.", "The shift exceeds the gap that it corrects, so the strength of the absorption near the edge is uncertain.", "If this gap lies between the filled and the empty d levels of Co, HSE06 may overstate it, since in pyrite it sets such levels over 1 eV farther apart than GW does (Zhang and Jiang, 2021, Front. Chem. 9, 747972). The onsets would then be too high, and the index too low."], "on_the_method": {"known_error": "In our test on pyrite, in which so large a shift was set by d levels, this method put the edge of absorption over 1 eV too high."}}, "run_times": {"this_property": ["HSE06 single point with band energies (14 atoms, 5×5×5 k-mesh, bands at 5 k-points): 39 s on 16 vCPUs (Intel Xeon).", "r²SCAN+U single point with independent-particle optics (14 atoms, 300 k-points, 150-point k-mesh for the optics, 125 bands, k·p interpolation between the k-points): 3.6 min on 4 vCPUs (Intel Xeon).", "r²SCAN+U single point with independent-particle optics (14 atoms, 300 k-points, 1 k-point for the optics, 38 empty bands): 94 s on 4 vCPUs (Intel Xeon).", "Together these used 31 vCPU-minutes."]}}